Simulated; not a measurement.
{"formula": "KLuS2", "space_group": "R-3m", "property": "Seebeck coefficient against doping and temperature", "of": {"carriers": "holes"}, "method": {"name": "Boltzmann equation at a constant relaxation time, on r²SCAN's bands with spin–orbit coupling", "program": "The DFT code and BoltzTraP2 26.3.1", "known_error": "In our only tests with gaps over 1 eV in r²SCAN, on three oxides and TiCoSb, whose gaps reach 2.2 eV, it fell short of all 14 measured coefficients, typically by a third."}, "notes": ["BoltzTraP2 interpolated the bands from 250 k-points that symmetry leaves distinct, and misses further points near the edges by about 1 meV.", "Each mass is that of one parabolic band with as many holes and the same conductivity or Seebeck coefficient.", "While one sign of carrier conducts, the coefficient depends on how the relaxation time changes with energy, and not on its length. The second set of values has scattering in proportion to the density of states, which in doped crystals missed measurements by more, nearly always falling short, and sometimes had the wrong sign.", "The highest power factor is sought among the dopings of 10¹⁷ to 10²¹ per cm³ that give the coefficient the carriers' own sign, and leave the Fermi level within 0.5 eV of the gap.", "Doping only moves the Fermi level in the static crystal's bands, which is crude at 10²¹ per cm³. Phonon drag and polarons are left out, and whether the crystal can be so doped or so heated isn't calculated.", "The remaining notes are on the crystal's structure and ground state.", "The gap in r²SCAN is typically 20 to 30% too narrow, by our tests."], "caution": "Some of these results are doubtful; see the notes after them.", "values": {"net_doping_per_cm3": [1e+18, 1e+19, 1e+20, 1e+21], "seebeck_coefficient_microvolt_per_K": {"300 K": [501, 309, 156, 46], "600 K": [631, 434, 247, 92], "900 K": [698, 500, 306, 138]}, "seebeck_coefficient_with_scattering_by_density_of_states_microvolt_per_K": {"300 K": [407, 216, 72, 22], "600 K": [532, 336, 159, 38], "900 K": [605, 408, 218, 64]}, "seebeck_coefficient_by_axis_microvolt_per_K": {"a": {"300 K": [502, 310, 158, 45], "600 K": [632, 435, 248, 89], "900 K": [696, 498, 304, 133]}, "c": {"300 K": [480, 286, 117, 60], "600 K": [602, 406, 225, 181], "900 K": [728, 531, 345, 221]}}, "conductivity_over_relaxation_time_1e18_per_ohm_m_s": {"300 K": [0.034, 0.33, 3.0, 24], "600 K": [0.028, 0.28, 2.7, 22], "900 K": [0.024, 0.24, 2.3, 19]}, "conductivity_over_relaxation_time_by_axis_1e18_per_ohm_m_s": {"a": {"300 K": [0.048, 0.47, 4.2, 35], "600 K": [0.04, 0.4, 3.8, 31], "900 K": [0.034, 0.34, 3.3, 28]}, "c": {"300 K": [0.0066, 0.064, 0.5, 1.6], "600 K": [0.0041, 0.04, 0.36, 2.6], "900 K": [0.0035, 0.035, 0.34, 3.3]}}, "fermi_level_below_the_valence_band_top_eV": {"300 K": [-0.08, -0.02, 0.06, 0.23], "600 K": [-0.24, -0.12, 0.01, 0.21], "900 K": [-0.42, -0.24, -0.05, 0.18]}, "conductivity_mass_in_electron_masses": {"300 K": [0.82, 0.84, 0.95, 1.2], "600 K": [1.0, 1.0, 1.1, 1.3], "900 K": [1.2, 1.2, 1.2, 1.4]}, "seebeck_mass_in_electron_masses": {"300 K": [1.1, 1.1, 1.4, 1.5], "600 K": [1.4, 1.5, 1.5, 1.6], "900 K": [1.6, 1.6, 1.7, 1.8]}, "highest_power_factor_over_relaxation_time_1e10_W_per_m_K2_s": {"300 K": 8.8, "600 K": 22, "900 K": 37}, "doping_at_that_power_factor_per_cm3": {"300 K": 3e+20, "600 K": 4e+20, "900 K": 9e+20}, "seebeck_coefficient_at_that_power_factor_microvolt_per_K": {"300 K": 101, "600 K": 147, "900 K": 145}, "gap_of_these_bands_eV": 2.65}, "structure": {"cell": {"a": 3.952, "c": 21.904}, "sites": [["K", "3a", 0, 0, 0], ["Lu", "3b", 0, 0, 0.5], ["S", "6c", 0, 0, 0.2331]], "relaxed_in": "r²SCAN", "starting_structure": "a measured one from the Crystallography Open Database"}, "ground_state": {"method": "r²SCAN", "program": "dft", "energy_above_hull_meV_per_atom": 0, "magnetic_order": "none"}, "notes_on_the_results": {"notes": ["The bands have a gap of 2.65 eV, against a gap of 2.70 eV without spin–orbit coupling.", "Within 0.3 eV of their top, the valence bands have maxima at Γ (one valley) and at Γ (one valley, 0.09 eV lower).", "The values without an axis are for grains of all orientations side by side. It can conduct under 5% as well along c as it does at best, so the coefficient there is of little use."]}, "run_times": {"this_property": ["r²SCAN+SOC single point with band energies (4 atoms, 108 k-points, bands at 50 k-points): 14 s on 4 vCPUs (AMD EPYC).", "r²SCAN+SOC single point with band energies, 2 runs (4 atoms, 108 k-points): 8 s (bands at 107 k-points) and 9 s (bands at 133 k-points) on 16 vCPUs (AMD EPYC).", "BoltzTraP2, band interpolation and Boltzmann transport (4 atoms, 4 bands, 250 irreducible k-points): 6 s on 4 vCPUs (AMD EPYC).", "BoltzTraP2, band interpolation and search for valleys (4 atoms, 4 bands, 250 irreducible k-points): 4 s on 4 vCPUs (AMD EPYC).", "Together these used 6.1 vCPU-minutes."]}}